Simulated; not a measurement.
{"formula": "TaCoRuIr", "space_group": "Pmmm", "property": "plasma frequency and Fermi velocity", "method": {"name": "r²SCAN", "program": "The DFT code and BoltzTraP2 26.3.1", "known_error": "In our tests on 28 metals, its plasma frequencies missed the measured ones by 13% in the median and were mostly too high, most of all in the magnets Fe and FeSn, at 1.7 and 2.6 times the measured."}, "notes": ["BoltzTraP2 interpolated the bands from 2028 irreducible k-points. The sums over the Fermi surface are at 300 K, without spin–orbit coupling. The plasma frequency is Drude's, unscreened. All electrons are taken to have one mean free path λ, which isn't calculated. Correlations that make electrons heavier are left out.", "These are the figures of the magnetic order that is given, and can change much with that order.", "The remaining notes are on the crystal's structure and ground state.", "r²SCAN puts the magnetic metals Cr, Fe and Co too low in energy beside many of their compounds, so one that has been made can seem unstable, most of all where that element is among its competing phases.", "r²SCAN can give a metal moments that are too large, or that the real one lacks, and can choose the wrong order."], "structure": {"cell": {"a": 3.727, "b": 3.863, "c": 3.869}, "sites": [["Ta", "1a", 0, 0, 0], ["Co", "1g", 0, 0.5, 0.5], ["Ru", "1f", 0.5, 0.5, 0], ["Ir", "1d", 0.5, 0, 0.5]], "relaxed_in": "r²SCAN", "starting_structure": "a calculated one from the Alexandria database"}, "values": {"plasma_frequency_eV": 4.59, "rms_fermi_velocity_1e5_m_per_s": 4.22, "resistivity_times_mean_free_path_1e-16_ohm_m2": 10.5, "lowest_plasma_frequency_eV": 3.33, "highest_plasma_frequency_eV": 5.37, "resistivity_times_mean_free_path_along_best_axis_1e-16_ohm_m2": 7.68, "resistivity_times_mean_free_path_along_worst_axis_1e-16_ohm_m2": 20.0}, "ground_state": {"method": "r²SCAN", "program": "dft", "energy_above_hull_meV_per_atom": 58, "magnetic_order": "antiferromagnetic"}, "notes_on_the_results": {"notes": ["The plasma frequency is 5.37 eV along c, 4.82 along a and 3.33 along b, with a root mean square of 4.59. On their own k-mesh, these sums have 0.63 states per eV and atom at the Fermi level.", "The resistivity times λ is 7.68 × 10⁻¹⁶ Ω m² along c, 9.56 along a and 20.0 along b, with a harmonic mean of 10.5."]}, "run_times": {"this_property": ["r²SCAN single point with band energies, 11 runs (8 atoms, 800 k-points, spin-polarised): from 18 s (bands at 125 k-points) to 35 s (bands at 320 k-points) on 16 vCPUs, summing to 4.7 min.", "BoltzTraP2, band interpolation and Boltzmann transport, 4 runs (8 atoms, 18 bands): from 7 s (125 irreducible k-points) to 37 s (2,028 irreducible k-points) on 4 vCPUs (AMD EPYC), summing to 68 s.", "Together these used 80 vCPU-minutes."]}}